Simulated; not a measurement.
{"formula": "C9H4FeN2O4", "space_group": "P2_1/c", "property": "magnetic ground state among collinear orders", "method": {"name": "r²SCAN+rVV10", "program": "dft", "known_error": "On insulators without a U in our tests, it told rightly whether a magnet has a net moment or is an antiferromagnet in 124 of 135, missed measured ordered moments by 0.4 μB on average, and gave an order to 9 of 22 that really have none. Its competing phases and elements may have used any of our builds. Put on one zero, their energies agreed within 0.13 meV per atom in nine of ten, but about one magnetic run in fifty ended in another state."}, "notes": ["The moments are spins alone, and a site's is that within a sphere whose radius is about 0.4 of its atom's shortest bond.", "Without a U, the gap in r²SCAN+rVV10 of a compound with moments on an open d shell can be several times too narrow."], "caution": "Some of these results are doubtful; see the notes after them.", "values": {"magnetic_order": "antiferromagnetic", "kind_of_order_is_decided_in_this_method": true, "net_moment_μB_per_formula_unit": 0.0, "site_moments_μB": {"Fe": [3.32, -3.32]}, "list_of_orders": [{"order": "the ground state's order (spins opposed in all of the Fe–Fe pairs at 3.64 Å, all at 6.71 Å and all at 7.68 Å)", "energy_meV_per_magnetic_atom": -2.7}, {"order": "spins opposed in all of the Fe–Fe pairs at 3.64 Å, none at 6.71 Å and all at 7.68 Å", "energy_meV_per_magnetic_atom": -2.7}, {"order": "spins opposed in all of the Fe–Fe pairs at 3.64 Å, all at 6.71 Å and none at 7.68 Å", "energy_meV_per_magnetic_atom": -2.7}, {"order": "spins opposed in all of the Fe–Fe pairs at 3.64 Å, none at 6.71 Å and none at 7.68 Å", "energy_meV_per_magnetic_atom": -2.6}, {"order": "parallel spins", "energy_meV_per_magnetic_atom": 0}]}, "structure": {"cell": {"a": 9.969, "b": 5.958, "c": 15.382, "beta": 121.98}, "sites": [["Fe", "4e", 0.0743, 0.2196, 0.3287], ["C", "4e", 0.1359, 0.5979, 0.4716], ["C", "4e", 0.1861, 0.0605, 0.7029], ["C", "4e", 0.2514, 0.6292, 0.8068], ["C", "4e", 0.3486, 0.0054, 0.79], ["C", "4e", 0.354, 0.0898, 0.0413], ["C", "4e", 0.378, 0.6984, 0.3444], ["C", "4e", 0.3839, 0.61, 0.5979], ["C", "4e", 0.4684, 0.1605, 0.8169], ["C", "4e", 0.4732, 0.2472, 0.0711], ["O", "4e", 0.0729, 0.0651, 0.7228], ["O", "4e", 0.1414, 0.6308, 0.713], ["O", "4e", 0.1618, 0.1034, 0.6175], ["O", "4e", 0.261, 0.0138, 0.3706], ["N", "4e", 0.1965, 0.0915, 0.9618], ["N", "4e", 0.2429, 0.7237, 0.5507], ["H", "4e", 0.0145, 0.6501, 0.4228], ["H", "4e", 0.2194, 0.6257, 0.0726], ["H", "4e", 0.4458, 0.1848, 0.2741], ["H", "4e", 0.45, 0.0951, 0.5309]], "relaxed_in": "r²SCAN+rVV10", "starting_structure": "a measured one from the Crystallography Open Database"}, "ground_state": {"method": "r²SCAN+rVV10", "program": "dft", "energy_above_hull_meV_per_atom": 190}, "notes_on_the_results": {"notes": ["By their coarse meshes of k-points, the list's energies can be several meV off.", "Spins are opposed in all of the Fe–Fe pairs at 3.62 Å. The spins form alternating (010) layers, 3.0 Å apart.", "This is the lowest state found from 14 collinear starts. The list's distances and energies, per Fe, are from rougher runs with fewer k-points, on the structure relaxed from parallel spins. With the two compared states relaxed and with the full k-points, this state lies 3.5 meV per Fe below parallel spins. The list leaves out further states, from −1.3 up."]}}